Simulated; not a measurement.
{"formula": "CuVO3", "space_group": "Cm", "property": "band gap under pressure", "method": {"name": "r²SCAN, from cells of slightly less and more volume with the shape and atoms relaxed, at 0 K", "program": "dft", "known_error": "In our tests of r²SCAN on nine mostly stiff crystals without moments, the gap's dE/d ln V was on average 1.0 eV from the measured one and its dE/dP 7 meV per GPa, though a soft crystal's error per GPa can be many times that."}, "notes": ["The remaining notes are on the crystal's structure and ground state.", "r²SCAN binds monovalent Cu in oxides too weakly against divalent Cu and the metal, by about 0.1 eV for each Cu atom in our test against measurement. So it makes Cu₂O unstable against CuO and Cu, though the real one is stable.", "r²SCAN puts Cu's and Ag's filled d levels too high, so such a compound's gap is typically 0.8 to 1.5 eV too narrow, and can close."], "caution": "Some of these results are doubtful; see the notes after them.", "structure": {"cell": {"a": 10.752, "b": 3.154, "c": 4.586, "beta": 110.37}, "sites": [["Cu", "2a", 0, 0, 0], ["V", "2a", 0.3313, 0, 0.3784], ["O", "2a", 0.1842, 0, 0.1037], ["O", "2a", 0.4471, 0, 0.2086], ["O", "2a", 0.853, 0, 0.5942]], "relaxed_in": "r²SCAN", "starting_structure": "a calculated one from the Materials Project"}, "values": {"gap_slope_with_pressure_meV_per_GPa": null, "gap_slope_with_log_volume_eV": null, "least_direct_gap_slope_with_log_volume_eV": null, "hydrostatic_bulk_modulus_GPa": null}, "ground_state": {"method": "r²SCAN", "program": "dft", "energy_above_hull_meV_per_atom": 49, "band_gap_eV": 1.01, "magnetic_order": "none"}, "notes_on_the_results": {"notes": ["Under pressure the cell's shape doesn't follow smoothly, so the numbers that follow may be far off, and don't count as results. With 2% less and more volume (steps of 0.02 in ln V), and the shape and atoms relaxed, the pressure changes by +0.28 and −0.43 GPa, which is a bulk modulus of 17.7 GPa. Each 1% of volume changes a by 0.21%, b by 0.05% and c by 0.46%, and the angles too. The r²SCAN gap changes by +24 meV when squeezed and by −19 meV when stretched, so dE/d ln V is −1.07 eV and dE/dP is 60.4 meV per GPa. The least direct gap changes by +35 meV when squeezed and by −27 meV when stretched, so its dE/d ln V is −1.55 eV and its dE/dP is 87.9 meV per GPa.", "The remaining notes are on the crystal's structure and ground state.", "The crystal lies 49 meV per atom above another structure of this formula, one from the Materials Project in space group R-3."]}, "run_times": {"this_property": ["r²SCAN relaxation in a fixed cell, 9 runs (5 atoms, 512 k-points): from 8 s (5 steps) to 25 s (6 steps) on 16 vCPUs, summing to 1.9 min.", "r²SCAN single point with band energies, 3 runs (5 atoms, bands at 109 k-points): from 5 s (135 k-points) to 9 s (336 k-points) on 4 vCPUs (AMD EPYC), summing to 20 s.", "Together these used 32 vCPU-minutes."]}}